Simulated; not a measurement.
{"formula": "NaYbP2S6", "space_group": "P-1", "property": "surface energy and work function", "of": {"face": "(1 0 0)", "termination": "Na, with S at 0.78 Å beneath it as cut"}, "method": {"name": "r²SCAN+rVV10 on a slab", "program": "dft", "known_error": "In our r²SCAN tests on four faces of Fe and Ni, work functions were 0.25 to 1.0 eV too low, and Fe's mean surface energy matched measurement; other magnets' are untested."}, "notes": ["The slab was started in the crystal's magnetic order, and no other was tried at the face.", "The surface stress is rough: in our test on one face of a metal, it went from 0.8 to 1.9 N/m with the mesh and the thickness.", "The cut parts a slightly buckled plane of atoms, and a face that ends in the whole plane can have very different values.", "The cut breaks 5.7 Na–S (2.83 to 2.84 Å) bonds per nm², for the two new faces together.", "The slab is bare and stoichiometric. A learned potential (PET-OMat) chose its cut and starting positions, from which r²SCAN+rVV10 relaxed it, with its middle held. A reconstruction may have been missed, and no other thickness was tried.", "The values leave out spin–orbit coupling.", "The remaining notes are on the crystal's structure and ground state.", "r²SCAN binds trivalent Yb too weakly, by about 0.6 eV for each Yb atom beyond its usual error, and divalent YbCl₂ by 0.4, in our tests against measurement. It also puts Yb's filled 4f levels too high, which narrows the gap of a compound of divalent Yb or closes it."], "caution": "Some of these results are doubtful; see the notes after them.", "structure": {"cell": {"a": 6.693, "b": 7.261, "c": 9.741, "alpha": 88.62, "beta": 77.33, "gamma": 88.92}, "sites": [["Na", "2i", 0.0148, 0.3806, 0.2903], ["Yb", "2i", 0.4286, 0.1221, 0.7148], ["P", "2i", 0.2887, 0.0694, 0.0671], ["P", "2i", 0.4394, 0.3945, 0.4386], ["S", "2i", 0.1725, 0.0061, 0.2682], ["S", "2i", 0.1343, 0.2459, 0.9705], ["S", "2i", 0.1737, 0.3054, 0.5632], ["S", "2i", 0.3414, 0.8087, 0.5712], ["S", "2i", 0.3814, 0.8397, 0.9413], ["S", "2i", 0.4175, 0.5163, 0.2545]], "relaxed_in": "r²SCAN+rVV10", "starting_structure": "a calculated one from the Materials Project", "slab": {"atoms": 40, "thickness_A": 13.1, "surface_cell": {"a": 7.26, "b": 9.74, "gamma": 88.6}}}, "values": {"surface_energy_J_per_m2": null, "work_function_eV": 3.38, "tensile_surface_stress_averaged_over_directions_N_per_m": 0.1, "outer_atoms_move_out_from_slab_middle_A": {"Na": -0.26}}, "ground_state": {"method": "r²SCAN+rVV10", "program": "dft", "energy_above_hull_meV_per_atom": 50, "magnetic_order": "ferromagnetic", "kind_of_order_is_decided_in_this_method": false}, "notes_on_the_results": {"notes": ["Relaxed in a learned potential, the crystal would itself distort in this face's cell. That may have lowered the surface energy by up to 0.10 J/m², so it isn't given as a value. The slab's free planes may have distorted too, so its other values are less sure.", "The atoms of so soft a crystal can stay where the learned potential left them, with forces under the limit, so the outer atoms' moves are unsure.", "The remaining notes are on the crystal's structure and ground state.", "The crystal's relaxation moved far from the starting structure.", "The crystal lies 50 meV per atom above another structure of this formula, a measured one (COD 1526108) in space group P-1 too but with its atoms arranged differently.", "The magnetic order is undecided, since the lowest states are too close to rank with confidence. DFT often gives a metal weak moments that the real one lacks, so this one's may not be real.", "Spin–orbit coupling takes the ground state's density of states at the Fermi level from 0.52 to 0.89 per eV per atom. So large a change may come from a sharp peak, and is then unreliable."]}, "run_times": {"this_property": ["The learned potential PET-OMat, first guess at the structure, which DFT may not use (20 atoms): 16 s on 4 vCPUs (AMD EPYC).", "The learned potential PET-OMat, screening and relaxations of candidate slabs, 4 runs (at most 96 atoms): from 2.2 min (1 face) to 14 min (15 faces) on 16 vCPUs (AMD EPYC), summing to 23 min.", "r²SCAN+rVV10 relaxation in a fixed cell, 4 runs (40 atoms, spin-polarised, cell with vacuum): from 1.9 min (20 k-points, 7 steps) to 8.0 min (30 k-points, 10 steps) on 16 vCPUs (AMD EPYC), summing to 17 min.", "r²SCAN+rVV10 single point, 7 runs (spin-polarised): from 98 s (20 atoms, 480 k-points) to 8.4 min (40 atoms, 72 k-points, cell with vacuum) on 16 vCPUs, summing to 28 min.", "Together these used 18 vCPU-hours.", "These runs were for 4 cuts of its faces together."]}}